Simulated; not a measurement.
{"formula": "MnTiGeO6", "space_group": "P4_2nm", "property": "orbital make-up of the electronic states", "method": {"name": "r²SCAN+U (U = 1.7 eV on Mn and 1.4 eV on Ti), with Löwdin's projections of the states", "program": "our DFT code", "known_error": "In our tests on eleven compounds of Cr to Ni, VASP's U, which acts on other orbitals than our DFT code's, gave the d states 1 to 9 points more of the valence edge, in one made the lowest empty state another band's, and moved the d states' centre up by up to 0.4 eV and the anion's p down by up to 0.6 in the five where those were compared, while another choice of orbitals often changes a share by 10 to 60% of itself."}, "notes": ["Our DFT code projects the states on free atoms' orbitals, made orthogonal by Löwdin's method, and our own script averages over energy, so counts and shares are approximate.", "A shell's centre is the mean energy of the middle 80% of its filled states, over all its element's atoms, and its marks are the means around their 10% and 90% points. Its count includes its share of the bonds, so a formally empty shell has one too.", "What a shell has below the lowest energy that is counted, as in the 2s bands of N, O and F, is left out, so its count can be short.", "Energies are from the valence-band top, and states are counted down to −12 eV, or −17 for Ge 4s. A shell may have gaps between its marks, so its centre is a mean and needn't be a level. Weight in a distant band can pull a mark far out, and the centre too.", "The U lowers the filled states of the shell that it acts on and raises the empty ones, so these figures depend on its size.", "The shares of the highest filled and the lowest empty state are means over any states that are degenerate with them. Those within 0.3 eV can differ, since a flatter band nearby can outweigh that state.", "The rest of the states lies in shells that aren't named, such as most elements' outer s, or in no orbital, as between the atoms. Most metals' empty p shells aren't projected on, so their neighbours' counts and shares take in part of that weight.", "The remaining notes are on the crystal's structure and ground state.", "In our tests on oxides, the gap in r²SCAN with a U missed measured ones by 0.5 eV on average, and was about as often too wide as too narrow.", "r²SCAN+U can choose the wrong magnetic order, or give one to a crystal that really has none."], "caution": "The crystal's structure or ground state is in some doubt; see the notes after the results.", "structure": {"cell": {"a": 4.473, "c": 8.73}, "sites": [["Mn", "2a", 0, 0, 0], ["Ti", "2a", 0, 0, 0.331], ["Ge", "2a", 0, 0, 0.6661], ["O", "4c", 0.1888, 0.1888, 0.832], ["O", "4c", 0.1971, 0.1971, 0.5041], ["O", "4c", 0.1981, 0.1981, 0.164]], "relaxed_in": "r²SCAN+U (U = 1.7 eV on Mn and 1.4 eV on Ti)", "starting_structure": "a calculated one from the Alexandria database"}, "values": {"filled_shells": {"Mn 3d": {"electrons_per_atom": 4.7, "centre_eV": -4.44, "lower_mark_eV": -6.3, "upper_mark_eV": -1.9}, "Ti 3d": {"electrons_per_atom": 1.8, "centre_eV": -3.84, "lower_mark_eV": -6.3, "upper_mark_eV": -1.7}, "Ge 4s": {"electrons_per_atom": 0.6, "centre_eV": -8.21, "lower_mark_eV": -8.6, "upper_mark_eV": -5.5}, "Ge 4p": {"electrons_per_atom": 0.9, "centre_eV": -5.33, "lower_mark_eV": -6.6, "upper_mark_eV": -3.0}, "O 2p": {"electrons_per_atom": 4.9, "centre_eV": -3.21, "lower_mark_eV": -6.2, "upper_mark_eV": -1.0}}, "shares_within_0.3_eV_of_the_valence_band_top_percent": {"O 2p": 98, "the rest": 1}, "shares_within_0.3_eV_of_the_conduction_band_bottom_percent": {"Mn 3d": 51, "Ti 3d": 20, "O 2p": 20, "Ge 4p": 1, "the rest": 8}, "shares_of_the_highest_filled_state_percent": {"O 2p": 99, "Ti 3d": 1}, "shares_of_the_lowest_empty_state_percent": {"Mn 3d": 54, "Ti 3d": 23, "O 2p": 15, "Ge 4p": 1, "the rest": 8}, "other_spins_edge_below_the_valence_band_top_eV": 0.08, "other_spins_edge_above_the_conduction_band_bottom_eV": 0.84, "top_and_bottom_have_opposite_spins": true}, "ground_state": {"method": "r²SCAN+U", "program": "our DFT code", "energy_above_hull_meV_per_atom": 22, "magnetic_order": "ferromagnetic", "kind_of_order_is_decided_in_this_method": false}, "notes_on_the_results": {"notes": ["The remaining notes are on the crystal's structure and ground state.", "The magnetic order is undecided, since the lowest states are too close to rank with confidence.", "The gap depends on the order: in r²SCAN+U and on the same k-points, another state, with opposed spins and no net moment, has a gap that is 0.47 eV wider."]}, "run_times": {"this_property": ["Our DFT code, r²SCAN+U single point with density of states (18 atoms, 108 k-points, 1,183-point k-mesh for the density of states, spin-polarised): 65 s on 16 vCPUs (AMD EPYC)."]}}